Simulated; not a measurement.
{"formula": "Cr6AlP", "space_group": "Pm-3", "property": "magnetic ground state among collinear orders", "method": {"name": "r²SCAN", "program": "dft", "known_error": "On metals of V to Ni other than oxides and halides in our tests, it told rightly whether a magnet has a net moment or is an antiferromagnet in 82 of 96, made strong magnets' net moments 14% too large on average, and gave moments to 13 of 22 that have no magnetic order. Its competing phases and elements may have used any of our builds. Put on one zero, their energies agreed within 0.13 meV per atom in nine of ten, but about one magnetic run in fifty ended in another state."}, "notes": ["The moments are spins alone, and a site's is that within a sphere whose radius is about 0.4 of its atom's shortest bond.", "r²SCAN puts the magnetic metals Cr, Fe and Co too low in energy beside many of their compounds, so one that has been made can seem unstable, most of all where that element is among its competing phases.", "Plain r²SCAN's moments in the antiferromagnetic metals that we tested were about right where the measured ones are large, but 1 to 2 μB too high where those are about 2 μB or less. Plain r²SCAN also gives moments, small or large, to many metals that have no magnetic order."], "caution": "Some of these results are doubtful; see the notes after them.", "values": {"magnetic_order": "antiferromagnetic", "kind_of_order_is_decided_in_this_method": true, "net_moment_μB_per_formula_unit": 0.0, "site_moments_μB": {"Cr": [1.36, -1.36]}, "list_of_orders": [{"order": "spins opposed in all of the Cr–Cr pairs at 2.18 Å and none of the other Cr–Cr pairs at 4.49 Å (1.2 μB on only 1/3 of the Cr)", "energy_meV_per_magnetic_atom": -7.6}, {"order": "the ground state's order (spins opposed in all of the Cr–Cr pairs at 2.18 Å, half at 2.75 Å and none of the other Cr–Cr pairs at 4.49 Å)", "energy_meV_per_magnetic_atom": -7.3}, {"order": "spins opposed in all of the Cr–Cr pairs at 2.18 Å and half of the other Cr–Cr pairs at 4.49 Å (1.1 μB on only 1/3 of the Cr)", "energy_meV_per_magnetic_atom": -3.4}, {"order": "no moments", "energy_meV_per_magnetic_atom": 0}]}, "structure": {"cell": {"a": 4.554}, "sites": [["Cr", "6f", 0.2564, 0, 0.5], ["Al", "1a", 0, 0, 0], ["P", "1b", 0.5, 0.5, 0.5]], "relaxed_in": "r²SCAN", "starting_structure": "a calculated one, made by putting other elements into a structure from the Materials Project or the Crystallography Open Database and relaxing it with the learned potential PET-OMat"}, "ground_state": {"method": "r²SCAN", "program": "dft", "energy_above_hull_meV_per_atom": 164}, "notes_on_the_results": {"notes": ["By their coarse meshes of k-points, the list's energies can be several meV off.", "Spins are opposed in all of the Cr–Cr pairs at 2.22 Å and in all at 2.34 Å. The spins form alternating (111) layers, 1.3 Å apart.", "This is the lowest state found from 19 collinear starts. The list's distances and energies, per Cr, are from rougher runs with fewer k-points, on the structure relaxed from parallel spins. With the two compared states relaxed and with the full k-points, this state lies 16.9 meV per Cr below the state without moments. The order that is lowest in the list has no final run to set against this one, so the pattern of the opposed spins is in doubt. The list leaves out further states, from −2.6 up.", "In its magnetic order, a distortion strains the crystal by up to 0.6% and shifts atoms by up to 0.01 Å, which is averaged out in the structure that is given."]}}